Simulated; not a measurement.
{"formula": "Ba2MgBiSb", "space_group": "Cmc2_1", "property": "point defect", "of": {"defect": "C on Bi's site"}, "method": {"name": "HSE06 supercell at one k-point, with the atoms held where r²SCAN+rVV10 left them after a search in PBEsol, and corrected for its size", "program": "VASP 6.6.1, with our DFT code for the band gap and the permittivities, and pydefect 0.10.1 for the correction"}, "notes": ["Charges from +1 to −1 were calculated, in a supercell of 50 atoms whose images lie 12.8 Å apart. There, at one mean-value k-point, away from Γ, VASP relaxed eleven defect structures with PBEsol, and then, with r²SCAN+rVV10, the best at each charge that the defect held. A relaxation stops, often at its first step in the second functional, once it is predicted to gain under 4 meV more in the first or 8 meV in the second, and that gain is counted. One that runs out of steps may have up to 50 meV left. The size correction (after Kumagai and Oba) uses a static permittivity of 15.3 to 15.9 by axis.", "Only the nearest neighbours are listed, so longer bonds may be left out.", "The remaining notes are on the crystal's structure and ground state.", "The ground state's two gaps alone don't show whether spin–orbit coupling has inverted the bands.", "Without spin–orbit coupling, the gap in r²SCAN+rVV10 of a compound of Pb, Bi or Po can be far wider than the real one, as it is in PbTe and Bi₂Te₃.", "With spin–orbit coupling a gap in r²SCAN+rVV10 is usually too narrow, unless the bands are inverted, so it needn't be nearer the real one than the gap without."], "caution": "Some of these results are doubtful; see the notes after them.", "values": {"host_band_gap_eV": 1.19, "stable_charges": [0, -1], "transition_levels": [{"charges": "0/-1", "above_valence_band_eV": 0.68, "below_conduction_band_eV": 0.52}]}, "structure": {"cell": {"a": 4.957, "b": 18.597, "c": 8.423}, "sites": [["Ba", "4a", 0, 0.033, 0], ["Ba", "4a", 0, 0.2022, 0.3171], ["Mg", "4a", 0, 0.4085, 0.145], ["Bi", "4a", 0, 0.1693, 0.7258], ["Sb", "4a", 0, 0.44, 0.7946]], "relaxed_in": "r²SCAN+rVV10", "starting_structure": "a calculated one from the Open Quantum Materials Database"}, "ground_state": {"method": "r²SCAN+rVV10", "program": "our DFT code", "energy_above_hull_meV_per_atom": 5, "magnetic_order": "none"}, "notes_on_the_results": {"notes": ["VASP then ran HSE06 on four of the defect's structures and on the perfect cell, with the atoms held. Those are the states that were stable in r²SCAN or might become so, and the hybrid hasn't tested any other charge. The valence-band top is the perfect cell's highest level, moved by r²SCAN's step from its k-point to the true top, and the gap of 1.2 eV is HSE06's by our DFT code. These values leave out spin–orbit coupling, which narrows the ground state's gap by 0.30 eV.", "As the Fermi level rises through the gap, the defect's charge goes from 0 to −1. (0/−1) lies 0.68 eV above the valence-band top and 0.52 eV below the conduction-band bottom. No positive state was found to be stable in the gap (though the crossing (+1/0) lies only 0.02 eV inside the valence band).", "Counting from the valence-band top, the study from r²SCAN+rVV10's energies, in the same gap, has (0/−1) at 0.65 eV.", "At a charge of −1, it has 2 Mg at 2.29 Å and 4 Ba at 2.99 to 3.23 Å, where Bi had 2 Mg at 2.95 Å and 4 Ba at 3.43 to 3.53 Å. At a charge of 0, with one unpaired electron and 72% of the atoms' spin on one C, it has 2 Mg at 2.25 Å and 2 Ba at 2.82 Å, where Bi had 2 Mg at 2.95 Å and 4 Ba at 3.43 to 3.53 Å (of which 2 Ba are now 4.29 Å away), and lies 1.0 Å off the site.", "Another form of this crystal is 1 meV per atom lower, so this one may be unstable to a distortion that this supercell can't hold."], "on_the_method": {"known_error": "Only two deep acceptors' levels were checked, which were 0.06 and 0.13 eV deeper than measured."}}, "run_times": {"this_property": ["Our DFT code, r²SCAN single point, 2 runs (10 atoms): 15 s (24 k-points) and 37 s (144 k-points) on 4 vCPUs (AMD EPYC).", "Our DFT code, r²SCAN single point with band energies, 2 runs (10 atoms, 24 k-points): 18 s (bands at 9 k-points) and 37 s (bands at 47 k-points) on 4 vCPUs (AMD EPYC).", "Our DFT code, HSE06 single point with band energies (10 atoms, 48 k-points, bands at 2 k-points): 1.8 min on 32 vCPUs (AMD EPYC).", "Our DFT code, r²SCAN single point with band energies (10 atoms, 48 k-points, bands at 4 k-points): 18 s on 4 vCPUs (AMD EPYC).", "Our DFT code, r²SCAN DFPT Γ-point phonons, permittivity and Born charges with their ground state (10 atoms, 60 k-points, 225-point k-mesh for the density and further k-points of its own for the field's response): 2.5 min on 16 vCPUs (AMD EPYC).", "pydefect, finite-size charge corrections, 16 runs: 2 to 3 s each on 4 vCPUs (AMD EPYC), summing to 35 s.", "Its runs, timed or not, include those on the perfect crystal, and the semilocal search for the defect's structures."]}}